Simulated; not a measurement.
{"formula": "Hf2FeB2", "space_group": "P4/mbm", "property": "electric field gradients and quadrupole couplings", "method": {"name": "r²SCAN", "program": "dft", "known_error": "In our tests on 74 crystals, none a known magnet or with a U, 83 quadrupole couplings lay typically 10% from the measured ones, but small ones can be far off, and in four salts with nearly degenerate d orbitals Fe's Mössbauer splittings were mostly 1.6 to 3 times too large."}, "notes": ["The gradients are for atoms at rest. Vzz is the tensor's principal value of largest size. A coupling is the size of eQVzz/h, for the isotope's tabulated quadrupole moment Q (Stone, IAEA, INDC(NDS)-0833, 2021).", "Spin–orbit coupling is left out, which can move the gradients at and beside Hf. In our tests it moved some heavy elements' by next to nothing, and Bi's in Bi₂Se₃ by over half.", "The gradients are those of the magnetic state, whose order, uneven filling of the orbitals or slight distortion can give a site a gradient or an asymmetry that the structure's symmetry forbids. Where it makes a site's atoms differ, the largest is given. An NQR line leaves out the hyperfine field of that order, which would split it.", "The remaining notes are on the crystal's structure and ground state.", "r²SCAN puts the magnetic metals Cr, Fe and Co too low in energy beside many of their compounds, so one that has been made can seem unstable, most of all where that element is among its competing phases.", "r²SCAN can give a metal moments that are too large, or that the real one lacks, and can choose the wrong order."], "caution": "Some of these results are doubtful; see the notes after them.", "values": {"sites": {"Hf": {"Vzz_1e21_V_per_m2": -12.5, "asymmetry": 0.63, "isotope": "177Hf", "quadrupole_coupling_size_MHz": 1020, "highest_NQR_line_MHz": 210}, "Fe": {"Vzz_1e21_V_per_m2": 0.5, "asymmetry": 0.21}, "B": {"Vzz_1e21_V_per_m2": 0.31, "asymmetry": 0.72, "Vzz_axis": "at right angles to c", "isotope": "11B", "quadrupole_coupling_size_MHz": 0.302, "highest_NQR_line_MHz": 0.164}}}, "structure": {"cell": {"a": 6, "c": 3.39}, "sites": [["Hf", "4g", 0.1825, 0.6825, 0], ["Fe", "2b", 0, 0, 0.5], ["B", "4h", 0.3924, 0.8924, 0.5]], "relaxed_in": "r²SCAN", "starting_structure": "a calculated one from the Alexandria database"}, "ground_state": {"method": "r²SCAN", "program": "dft", "energy_above_hull_meV_per_atom": 70, "magnetic_order": "antiferromagnetic"}, "notes_on_the_results": {"notes": ["By Löwdin's projections, B's p orbital along the axis of Vzz holds 0.94 electrons, and the two across it 0.91 each on average. These counts move charge from anions to cations, so they compare only between sites with like neighbours, and to about 0.03 electron. In our tests an imbalance of under 0.2 electron followed the gradient poorly.", "At Hf and Fe, a coarser mesh of k-points may change the gradient by up to a quarter, or by 0.04 × 10²¹ V/m² where it is small."]}, "run_times": {"this_property": ["r²SCAN single point with electric field gradients, 2 runs (20 atoms, spin-polarised): 37 s (400 k-points) and 2.7 min (792 k-points) on 16 vCPUs.", "r²SCAN single point (20 atoms, 360 k-points, spin-polarised): 1.7 min on 16 vCPUs (Intel Xeon).", "Together these used 80 vCPU-minutes."]}}